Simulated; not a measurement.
{"formula": "SrMo6S8", "space_group": "R-3", "property": "magnetic ground state among collinear orders", "method": {"name": "r²SCAN", "program": "dft", "known_error": "On metals with no moment on V to Ni or in an f shell in our tests, it told rightly whether a magnet has a net moment or is an antiferromagnet in 4 of 7, gave moments to 7 of 18 that have no magnetic order, and made weak magnets' moments several times too large."}, "notes": ["The moments are spins alone, and a site's is that within a sphere whose radius is about 0.4 of its atom's shortest bond.", "A label such as S1 counts that element's sites, in the structure's order."], "caution": "Some of these results are doubtful; see the notes after them.", "values": {"magnetic_order": "ferromagnetic", "kind_of_order_is_decided_in_this_method": true, "net_moment_μB_per_formula_unit": 1.76, "magnetisation_T": 0.071, "site_moments_μB": {"Mo": 0.16, "S1": 0.04, "S2": 0.03}, "spin_polarisation_at_fermi_level_percent": -19, "list_of_orders": [{"order": "parallel spins", "energy_meV_per_magnetic_atom": 0}, {"order": "no moments", "energy_meV_per_magnetic_atom": 4.1}]}, "structure": {"cell": {"a": 9.314, "c": 11.623}, "sites": [["Sr", "3a", 0, 0, 0], ["Mo", "18f", 0.0133, 0.1704, 0.4052], ["S", "6c", 0, 0, 0.2467], ["S", "18f", 0.0115, 0.3768, 0.2517]], "relaxed_in": "r²SCAN", "starting_structure": "a measured one from the Crystallography Open Database"}, "ground_state": {"method": "r²SCAN", "program": "dft", "energy_above_hull_meV_per_atom": 0}, "notes_on_the_results": {"notes": ["By their coarse meshes of k-points, the list's energies can be several meV off.", "The polarisation is averaged over about 0.1 eV, and is negative since it favours the minority spin.", "DFT often gives a metal weak moments that the real one lacks, so this one's may not be real.", "This is the lowest state found from 11 collinear starts. The list's distances and energies, per Mo, are from rougher runs with fewer k-points, on the structure relaxed from parallel spins. With the full k-points, and relaxed only where that promised a gain, the best other state lies 4.8 meV per Mo higher.", "The ground state's Fermi level lies about 0.4 eV below a gap of about 1.2 eV, with 2 holes between them for every 15 atoms. It isn't a half-metal: the majority spin has a gap of 1.55 eV, but the Fermi level lies 0.10 eV below it."]}}